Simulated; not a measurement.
{"formula": "Fe5Si2B", "space_group": "I4/mcm", "property": "core-level shift in X-ray photoemission", "of": {"line": "Si 2p", "reference": "silicon, in space group 227"}, "method": {"name": "r²SCAN without spin–orbit coupling, with a core electron lifted to the Fermi level on one atom in a supercell of 96 atoms, and the valence electrons relaxed (ΔSCF). Our own script subtracts the reference crystal's result", "program": "VASP 6.6.1, with our DFT code and pydefect 0.10.1 for a charged supercell's images", "known_error": "Our only tests on magnets were ten lines of Fe, Co, Ni, NiO, Co₃Sn₂S₂, CuBi₂O₄ and VN (to which r²SCAN gives moments), of which divalent Cu's lay 1.5 eV below the measured one, and the others from 0.7 below to 0.4 above, while in ionic oxides without moments most lines were about 1 eV too high."}, "notes": ["The spins were started in the crystal's antiferromagnetic order. The reference, silicon, is calculated with no moments allowed, so any shift includes what the moments themselves do.", "The reference is counted from its valence band's top, so the shift is higher than it would be from its Fermi level, by up to its gap. The reference's hole is corrected for its periodic images, and that is subtracted with it.", "A positive shift is a higher binding energy than the reference's. The initial-state part is from the level's depth in the ground state, and the screening part is positive where the hole is screened less well than in the reference. Satellites, vibrations and surfaces are left out.", "The level's depth is from the crystal's own cell, and the screening part from two runs of the supercell with the same settings, with the hole and without. There the hole's atom is a species of its own, and the others may have softer PAW files.", "The reference was calculated at its measured structure.", "The remaining notes are on the crystal's structure and ground state.", "r²SCAN puts the magnetic metals Cr, Fe and Co too low in energy beside many of their compounds, so one that has been made can seem unstable, most of all where that element is among its competing phases.", "r²SCAN can give a metal moments that are too large, or that the real one lacks, and can choose the wrong order."], "structure": {"cell": {"a": 8.72, "c": 4.414}, "sites": [["Fe", "4b", 0, 0.5, 0.25], ["Fe", "16k", 0.0692, 0.2092, 0], ["Si", "8h", 0.1692, 0.6692, 0], ["B", "4a", 0, 0, 0.25]], "relaxed_in": "r²SCAN", "starting_structure": "a calculated one from the Materials Project"}, "values": {"binding_energy_from_the_fermi_level_eV": 98.91, "binding_energy_shift_eV": 0.12, "initial_state_part_eV": 0.31, "screening_part_eV": -0.19, "counted_from": "the Fermi level", "reference_counted_from": "the valence band's top"}, "ground_state": {"method": "r²SCAN", "program": "our DFT code", "energy_above_hull_meV_per_atom": 46, "magnetic_order": "antiferromagnetic"}, "run_times": {"this_property": ["Our DFT code, r²SCAN DFPT permittivity and Born charges with their ground state (2 atoms, 9×9×9 k-mesh, 10×10×10 k-mesh for the field's response in a reduced basis): 9 s on 4 vCPUs (Intel Xeon).", "pydefect, image-charge correction: 2 s on 4 vCPUs (AMD EPYC).", "Its runs, timed or not, include those on its reference."]}}